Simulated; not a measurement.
{"series": "on several surfaces: Ru(dmbd)(CO)₃ dissociates at its bond to CO", "what_changes": "the surface", "about": "These values are gathered from the members' own records, and the series may have further members that aren't given here. A pair of members is compared in the methods that have both. The methods disagree on it if two put it in opposite orders, each by more than any stated margin, and it's otherwise too close to tell if one is within that margin. Signs are counted likewise. A percentage is null where the mean size is within the margin. Agreement between methods doesn't show that they're right.", "quantities": [{"quantity": "the barrier from the lowest earlier minimum on the surface to the saddle, in eV"}, {"quantity": "the largest rise on the whole way from the reactants to the products, any desorption included, in eV"}, {"quantity": "the saddle's energy from the gas, in eV", "methods_and_checks": [{"for": ["Pt(111), with a quarter layer of O in fcc hollows (2×2)", "Ru(0001), with a quarter layer of O in hcp hollows (2×2)", "bare Al(111)", "bare Mo(110)", "bare Pt(111)", "bare Rh(111)", "bare Ru(0001)", "bare Ta(110)", "bare TiN(100)", "bare W(110)", "bare cubic TaN(100), distorted"], "about": "Plane-wave PAW DFT on slabs in the DFT code, with no zero-point terms. A learned potential proposed the structures, r²SCAN+rVV10 converged them, and any other method is a single point on those. This sort of step missed our check against measurements. Against 10 barriers from the gas to the dissociation of H₂, CH₄ and NH₃ on elemental metals, derived from experiments, r²SCAN+rVV10 was off by 0.34 eV on average (55% of their mean size), and too low in 9. Of 24 differences over 0.3 eV between those cases, r²SCAN+rVV10 had the right sign in 24, and was off by 0.26 eV (35%) on average. Most of the references are for a rigid face, where ours relaxes. That of H₂ on Ru is on the way in from the gas, where ours is a later saddle. No precursor was checked. RPBE has no dispersion term, so can put a state that dispersion binds, as it does a large adsorbed molecule, far too high. The methods' agreement is therefore also counted without it."}, {"for": ["bare Co(0001)"], "about": "Plane-wave PAW DFT on slabs in the DFT code, with no zero-point terms. A learned potential proposed the structures, r²SCAN+rVV10 converged them, and any other method is a single point on those. This sort of step missed our check against measurements. Against 10 barriers from the gas to the dissociation of H₂, CH₄ and NH₃ on elemental metals, derived from experiments, r²SCAN+rVV10 was off by 0.34 eV on average (55% of their mean size), and too low in 9. Of 24 differences over 0.3 eV between those cases, r²SCAN+rVV10 had the right sign in 24, and was off by 0.26 eV (35%) on average. Most of the references are for a rigid face, where ours relaxes. That of H₂ on Ru is on the way in from the gas, where ours is a later saddle. No precursor was checked. The methods' agreement is therefore also counted without them."}], "members": [{"member": "Pt(111), with a quarter layer of O in fcc hollows (2×2)", "note": "Its own record lists a doubt.", "r²SCAN+rVV10": -1.48, "rev-vdW-DF2": -0.92, "RPBE": 1.2}, {"member": "Ru(0001), with a quarter layer of O in hcp hollows (2×2)", "r²SCAN+rVV10": -2.93, "rev-vdW-DF2": -2.45, "RPBE": 0.32}, {"member": "bare Al(111)", "note": "Its own record lists a doubt.", "r²SCAN+rVV10": 0.13, "rev-vdW-DF2": 0.06, "RPBE": 1.51}, {"member": "bare Co(0001)", "r²SCAN+rVV10": -2.63, "rev-vdW-DF2": -2.44, "RPBE": 0.05}, {"member": "bare Mo(110)", "r²SCAN+rVV10": -5.22, "rev-vdW-DF2": -4.63, "RPBE": -2.01}, {"member": "bare Pt(111)", "note": "Its own record lists a doubt.", "r²SCAN+rVV10": -3.0, "rev-vdW-DF2": -2.27, "RPBE": 0.05}, {"member": "bare Rh(111)", "note": "A path with no barrier was found."}, {"member": "bare Ru(0001)", "note": "Its own record lists a doubt. A deeper minimum, in which a bond had already parted, isn't counted.", "r²SCAN+rVV10": -4.08, "rev-vdW-DF2": -3.45, "RPBE": -0.77}, {"member": "bare Ta(110)", "r²SCAN+rVV10": -7.67, "rev-vdW-DF2": -6.49, "RPBE": -3.85}, {"member": "bare TiN(100)", "note": "Its own record lists a doubt. On a finer k-mesh, r²SCAN+rVV10 gives -0.97 eV.", "r²SCAN+rVV10": -1.0, "rev-vdW-DF2": -0.56, "RPBE": 1.27}, {"member": "bare W(110)", "note": "Its own record lists a doubt.", "r²SCAN+rVV10": -5.37, "rev-vdW-DF2": -4.62, "RPBE": -1.97}, {"member": "bare cubic TaN(100), distorted", "note": "No path was found."}], "agreement": {"margin": 0.03, "rev-vdW-DF2 against r²SCAN+rVV10": {"on_each_member's_sign": {"agree": 10, "disagree": 0}, "on_each_pair's_order": {"agree": 41, "disagree": 2, "too_close_to_tell": 2}, "mean_difference": 0.548, "mean_absolute_difference_as_percent_of_the_mean_size": 16.8, "mean_absolute_difference_in_changes_between_members_as_percent_of_their_mean_size": 13.8}, "RPBE against r²SCAN+rVV10": {"on_each_member's_sign": {"agree": 5, "disagree": 5}, "on_each_pair's_order": {"agree": 42, "disagree": 2, "too_close_to_tell": 1}, "mean_difference": 2.91, "mean_absolute_difference_as_percent_of_the_mean_size": 86.7, "mean_absolute_difference_in_changes_between_members_as_percent_of_their_mean_size": 28.2}}}, {"quantity": "the adsorption energy, in eV", "methods_and_checks": [{"for": ["Pt(111), with a quarter layer of O in fcc hollows (2×2)", "Ru(0001), with a quarter layer of O in hcp hollows (2×2)", "bare Al(111)", "bare Mo(110)", "bare Pt(111)", "bare Rh(111)", "bare Ru(0001)", "bare Ta(110)", "bare TiN(100)", "bare W(110)", "bare cubic TaN(100), distorted"], "about": "Plane-wave PAW DFT on slabs in the DFT code, with no zero-point terms. A learned potential proposed the structures, r²SCAN+rVV10 converged them, and any other method is a single point on those. This sort of step missed our check against measurements. Against 10 barriers from the gas to the dissociation of H₂, CH₄ and NH₃ on elemental metals, derived from experiments, r²SCAN+rVV10 was off by 0.34 eV on average (55% of their mean size), and too low in 9. Of 24 differences over 0.3 eV between those cases, r²SCAN+rVV10 had the right sign in 24, and was off by 0.26 eV (35%) on average. Most of the references are for a rigid face, where ours relaxes. That of H₂ on Ru is on the way in from the gas, where ours is a later saddle. No precursor was checked. RPBE has no dispersion term, so can put a state that dispersion binds, as it does a large adsorbed molecule, far too high. The methods' agreement is therefore also counted without it."}, {"for": ["bare Co(0001)"], "about": "Plane-wave PAW DFT on slabs in the DFT code, with no zero-point terms. A learned potential proposed the structures, r²SCAN+rVV10 converged them, and any other method is a single point on those. This sort of step missed our check against measurements. Against 10 barriers from the gas to the dissociation of H₂, CH₄ and NH₃ on elemental metals, derived from experiments, r²SCAN+rVV10 was off by 0.34 eV on average (55% of their mean size), and too low in 9. Of 24 differences over 0.3 eV between those cases, r²SCAN+rVV10 had the right sign in 24, and was off by 0.26 eV (35%) on average. Most of the references are for a rigid face, where ours relaxes. That of H₂ on Ru is on the way in from the gas, where ours is a later saddle. No precursor was checked. The methods' agreement is therefore also counted without them."}], "members": [{"member": "Pt(111), with a quarter layer of O in fcc hollows (2×2)", "note": "Its own record lists a doubt.", "r²SCAN+rVV10": -1.73, "rev-vdW-DF2": -1.23, "RPBE": 0.91}, {"member": "Ru(0001), with a quarter layer of O in hcp hollows (2×2)", "r²SCAN+rVV10": -3.73, "rev-vdW-DF2": -3.09, "RPBE": -0.27}, {"member": "bare Al(111)", "note": "Its own record lists a doubt.", "r²SCAN+rVV10": -0.41, "rev-vdW-DF2": -0.44, "RPBE": 0.82}, {"member": "bare Co(0001)", "r²SCAN+rVV10": -2.81, "rev-vdW-DF2": -2.56, "RPBE": 0.08}, {"member": "bare Mo(110)", "r²SCAN+rVV10": -5.59, "rev-vdW-DF2": -5.07, "RPBE": -2.37}, {"member": "bare Pt(111)", "note": "Its own record lists a doubt.", "r²SCAN+rVV10": -3.08, "rev-vdW-DF2": -2.4, "RPBE": -0.06}, {"member": "bare Rh(111)", "note": "Its own record lists a doubt.", "r²SCAN+rVV10": -3.51, "rev-vdW-DF2": -2.91, "RPBE": -0.55}, {"member": "bare Ru(0001)", "note": "Its own record lists a doubt. A deeper minimum, in which a bond had already parted, isn't counted.", "r²SCAN+rVV10": -4.14, "rev-vdW-DF2": -3.49, "RPBE": -0.9}, {"member": "bare Ta(110)", "r²SCAN+rVV10": -8.1, "rev-vdW-DF2": -6.84, "RPBE": -4.05}, {"member": "bare TiN(100)", "note": "Its own record lists a doubt. On a finer k-mesh, r²SCAN+rVV10 gives -1.77 eV.", "r²SCAN+rVV10": -1.79, "rev-vdW-DF2": -1.26, "RPBE": 0.66}, {"member": "bare W(110)", "note": "Its own record lists a doubt.", "r²SCAN+rVV10": -5.74, "rev-vdW-DF2": -5.02, "RPBE": -2.3}, {"member": "bare cubic TaN(100), distorted", "note": "Its own record lists a doubt.", "r²SCAN+rVV10": -3.12, "rev-vdW-DF2": -2.52, "RPBE": -0.31}], "agreement": {"margin": 0.03, "rev-vdW-DF2 against r²SCAN+rVV10": {"on_each_member's_sign": {"agree": 12, "disagree": 0}, "on_each_pair's_order": {"agree": 62, "disagree": 3, "too_close_to_tell": 1}, "mean_difference": 0.577, "mean_absolute_difference_as_percent_of_the_mean_size": 16.0, "mean_absolute_difference_in_changes_between_members_as_percent_of_their_mean_size": 13.2}, "RPBE against r²SCAN+rVV10": {"on_each_member's_sign": {"agree": 8, "disagree": 4}, "on_each_pair's_order": {"agree": 62, "disagree": 4}, "mean_difference": 2.95, "mean_absolute_difference_as_percent_of_the_mean_size": 80.9, "mean_absolute_difference_in_changes_between_members_as_percent_of_their_mean_size": 31.3}}}, {"quantity": "the reaction energy, in eV", "methods_and_checks": [{"for": ["Pt(111), with a quarter layer of O in fcc hollows (2×2)", "Ru(0001), with a quarter layer of O in hcp hollows (2×2)", "bare Al(111)", "bare Mo(110)", "bare Pt(111)", "bare Rh(111)", "bare Ru(0001)", "bare Ta(110)", "bare TiN(100)", "bare W(110)", "bare cubic TaN(100), distorted"], "about": "Plane-wave PAW DFT on slabs in the DFT code, with no zero-point terms. A learned potential proposed the structures, r²SCAN+rVV10 converged them, and any other method is a single point on those. This sort of step missed our check against measurements. Against 10 barriers from the gas to the dissociation of H₂, CH₄ and NH₃ on elemental metals, derived from experiments, r²SCAN+rVV10 was off by 0.34 eV on average (55% of their mean size), and too low in 9. Of 24 differences over 0.3 eV between those cases, r²SCAN+rVV10 had the right sign in 24, and was off by 0.26 eV (35%) on average. Most of the references are for a rigid face, where ours relaxes. That of H₂ on Ru is on the way in from the gas, where ours is a later saddle. No precursor was checked. RPBE has no dispersion term, so can put a state that dispersion binds, as it does a large adsorbed molecule, far too high. The methods' agreement is therefore also counted without it."}, {"for": ["bare Co(0001)"], "about": "Plane-wave PAW DFT on slabs in the DFT code, with no zero-point terms. A learned potential proposed the structures, r²SCAN+rVV10 converged them, and any other method is a single point on those. This sort of step missed our check against measurements. Against 10 barriers from the gas to the dissociation of H₂, CH₄ and NH₃ on elemental metals, derived from experiments, r²SCAN+rVV10 was off by 0.34 eV on average (55% of their mean size), and too low in 9. Of 24 differences over 0.3 eV between those cases, r²SCAN+rVV10 had the right sign in 24, and was off by 0.26 eV (35%) on average. Most of the references are for a rigid face, where ours relaxes. That of H₂ on Ru is on the way in from the gas, where ours is a later saddle. No precursor was checked. The methods' agreement is therefore also counted without them."}], "members": [{"member": "Pt(111), with a quarter layer of O in fcc hollows (2×2)", "note": "Its own record lists a doubt.", "r²SCAN+rVV10": -3.17, "rev-vdW-DF2": -2.57, "RPBE": -0.17}, {"member": "Ru(0001), with a quarter layer of O in hcp hollows (2×2)", "r²SCAN+rVV10": -4.04, "rev-vdW-DF2": -3.42, "RPBE": -0.8}, {"member": "bare Al(111)", "note": "Its own record lists a doubt.", "r²SCAN+rVV10": -0.5, "rev-vdW-DF2": -0.53, "RPBE": 0.99}, {"member": "bare Co(0001)", "r²SCAN+rVV10": -3.28, "rev-vdW-DF2": -3.11, "RPBE": -0.48}, {"member": "bare Mo(110)", "r²SCAN+rVV10": -5.93, "rev-vdW-DF2": -5.27, "RPBE": -2.56}, {"member": "bare Pt(111)", "note": "Its own record lists a doubt.", "r²SCAN+rVV10": -4.36, "rev-vdW-DF2": -3.63, "RPBE": -1.27}, {"member": "bare Rh(111)", "note": "Its own record lists a doubt.", "r²SCAN+rVV10": -4.58, "rev-vdW-DF2": -3.98, "RPBE": -1.61}, {"member": "bare Ru(0001)", "note": "Its own record lists a doubt. A deeper minimum, in which a bond had already parted, isn't counted.", "r²SCAN+rVV10": -4.74, "rev-vdW-DF2": -4.12, "RPBE": -1.49}, {"member": "bare Ta(110)", "r²SCAN+rVV10": -8.9, "rev-vdW-DF2": -7.49, "RPBE": -4.81}, {"member": "bare TiN(100)", "note": "Its own record lists a doubt. On a finer k-mesh, r²SCAN+rVV10 gives -1.49 eV.", "r²SCAN+rVV10": -1.51, "rev-vdW-DF2": -0.96, "RPBE": 0.99}, {"member": "bare W(110)", "note": "Its own record lists a doubt.", "r²SCAN+rVV10": -6.31, "rev-vdW-DF2": -5.47, "RPBE": -2.81}, {"member": "bare cubic TaN(100), distorted", "note": "Its own record lists a doubt.", "r²SCAN+rVV10": -2.82, "rev-vdW-DF2": -2.3, "RPBE": -0.56}], "agreement": {"margin": 0.03, "rev-vdW-DF2 against r²SCAN+rVV10": {"on_each_member's_sign": {"agree": 12, "disagree": 0}, "on_each_pair's_order": {"agree": 66, "disagree": 0}, "mean_difference": 0.608, "mean_absolute_difference_as_percent_of_the_mean_size": 14.7, "mean_absolute_difference_in_changes_between_members_as_percent_of_their_mean_size": 14.1}, "RPBE against r²SCAN+rVV10": {"on_each_member's_sign": {"agree": 10, "disagree": 2}, "on_each_pair's_order": {"agree": 62, "disagree": 3, "too_close_to_tell": 1}, "mean_difference": 2.96, "mean_absolute_difference_as_percent_of_the_mean_size": 70.9, "mean_absolute_difference_in_changes_between_members_as_percent_of_their_mean_size": 28.9}}}]}